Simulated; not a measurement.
{"fragment": "SiICH3", "formula": "SiCH3I", "face": "C54-TiSi₂(131)", "about": "Part of a network of reactions for the thermal atomic layer deposition of TiSi2 on itself. The slab was cut from the crystal at rev-vdW-DF2's lattice (a = 4.805, b = 8.267, c = 8.541 Å), and is 7.5 Å thick, with its lowest 50% of atoms held and Si and Ti outermost. In rev-vdW-DF2 its surface energy is 10% above that of the lowest face that was tried, (111), at chemical potentials midway between those of the film's equilibria with its two neighbouring solids. In rev-vdW-DF2's tests of this slab with Cl, CO and an adatom, a finer k-mesh than the energies' moved an energy of adsorption by up to 0.01 eV (0.8%), a wider cell (where the site was the same) by 0.008 eV (0.5%), and more held layers by 0.01 eV (0.7%), where the percentages are of those energies' mean size. By rev-vdW-DF2's static energies this ending would take up more Si even at the film's Si-poor limit, so a lone fragment here binds to a face that would probably be partly covered. The film is taken to be this form of the crystal, though it may grow in another, or be amorphous.", "method": "Plane-wave PAW DFT. rev-vdW-DF2 made the structures and vibrations, from starts that learned potentials proposed, and r²SCAN+rVV10, optB88-vdW and RPBE are single points on those structures. optB88-vdW is close kin to rev-vdW-DF2, so their agreement shows little, and RPBE has no dispersion, so it binds large fragments too weakly. A star marks what is adsorbed. Each fragment is alone in its cell on a clean face, where a film that grows is crowded and rough. Energies are electronic, with no zero-point energy unless they say so. The slab is Ti24Si48, with its lowest 36 atoms held, in a cell of 1.11 nm² by 25 Å, with a dipole correction. Its k-mesh is 2×2 shifted for structures and 3×3 shifted for energies, which are extrapolated from a Gaussian smearing of 0.2 eV. Each energy had a search for lower electronic states. rev-vdW-DF2's also tested for a magnet, and the other methods have spin only where it found one. Free molecules and solids were relaxed in rev-vdW-DF2 too, in cells and meshes of their own, and each method has one cutoff for them and the slab. Atoms count as bonded within 1.22 times the sum of their covalent radii plus 0.1 Å, and hollows of different stacking aren't told apart. Wavenumbers are with the slab held still, so by the reduced mass the stretch of a bond to one of its atoms is too low, by up to about half where that atom is much the lighter.", "search": "The learned potential PET-MAD relaxed 112 starts, which were made by docking it at random sites. It then tried 64 changes to the lowest. Another learned potential relaxed 144 more starts. DFT relaxed 3 of the proposed structures.", "known_errors": ["Against 9 binding energies of H, O and small molecules on Ru, Rh and Ir, derived from measurements, the mean absolute error was 0.33 eV (29% of the mean size) in rev-vdW-DF2, 0.49 (43%) in r²SCAN+rVV10, 0.33 (29%) in optB88-vdW and 0.29 (25%) in RPBE. In rev-vdW-DF2, all of them were too strong. RPBE's error is mostly that of NH₃ and two alkanes, which it binds too weakly or not at all. In rev-vdW-DF2, 7 differences between them of over 0.2 eV (0.61 on average) were 25% off, and 100% had the right sign. So rev-vdW-DF2 missed our pass mark (0.2 eV and 25%, with differences under 50% off and 85% right in sign). Trends between faces are barely tested. No measured case had a halogen, a precursor or a large ligand, or was on Mo or a compound.", "A random 75 early fragments were searched again, about three times as hard and from another seed. In rev-vdW-DF2 that found a state over 0.1 eV lower (3% of a mean formation energy) in 6 of them, by at most 0.8 eV. The larger ones among them had had about 50 to 65 starts on PET-MAD, where later ones have 112."], "first_starts_that_became_something_else_on_PET-MAD": {"SiCH3* + I*": 79}, "formation_energy_eV": {"reaction": "CH4(g) + SiH4(g) + HI(g) → SiICH3* + 3 H2(g)", "rev-vdW-DF2": -1.95, "r²SCAN+rVV10": -1.92, "optB88-vdW": -1.96, "RPBE": -0.96, "range": "1.00 eV, 59% of their mean size (0.04 eV without RPBE)", "signs": "agree"}, "in_rev-vdW-DF2": {"bonded": "Si to 1 Si and 1 Ti; I to 1 Ti", "bonds_to_the_slab_Å": {"Si5–Si(s)": [2.39], "Si5–Ti(s)": [2.57], "I6–Ti(s)": [2.85]}, "own_bonds_Å": {"C1–H2": 1.1, "C1–H3": 1.1, "C1–H4": 1.1, "C1–Si5": 1.9, "Si5–I6": 2.69}, "bader_charge_e": -0.33, "bader_charges_e": {"C1": -0.7, "H2": 0.02, "H3": 0.02, "H4": 0.03, "Si5": 0.78, "I6": -0.47}, "work_function_eV": {"clean": 4.38, "with_it": 4.38}, "d_band_centre_of_the_bonded_atoms_when_clean_eV": 0.95, "largest_move_of_a_slab_atom_Å": 0.19, "wavenumbers_cm-1": "38 53 87 91 137 162 176 217 269 641 737 741 1210 1389 1397 2932 3009 3029", "poses_and_their_eV_above_it_on_the_structures_mesh": [["Si to 1 Si and 1 Ti; I to 1 Ti", 0.0], ["Si to 1 Si and 2 Ti; I to 1 Ti", 0.01], ["Si to 2 Si and 2 Ti; I to 1 Ti", 0.24]], "structure_Å": "C1 0.00 0.00 3.41; H2 0.44 0.99 3.22; H3 0.53 -0.46 4.26; H4 -1.06 0.13 3.67; Si5 0.25 -1.05 1.84; I6 -1.21 -3.17 2.61; Si(s) -0.82 0.10 0.03; Ti(s) 1.99 -1.09 -0.04; Ti(s) -1.72 -4.25 0.03"}, "run_times": ["a search for a fragment's poses with the learned potential PET-MAD (78 atoms): 586 s on 16 vCPUs (AMD EPYC).", "relaxations with a learned potential, and not DFT (78 atoms): 21 s on one shared H100.", "rev-vdW-DF2 relaxation of a slab, 4 runs (72 to 78 atoms): 31 to 213 s each on 16 vCPUs (AMD EPYC, Intel Xeon).", "rev-vdW-DF2 single point on a slab, with a search for lower electronic states, 4 runs (72 to 78 atoms): 14 to 348 s each on 16 vCPUs (AMD EPYC, Intel Xeon).", "r²SCAN+rVV10 single point on a slab, with a search for lower electronic states, 2 runs (72 to 78 atoms): 104 to 113 s each on 16 vCPUs (AMD EPYC).", "optB88-vdW single point on a slab, with a search for lower electronic states, 2 runs (72 to 78 atoms): 31 to 59 s each on 16 vCPUs (AMD EPYC).", "RPBE single point on a slab, with a search for lower electronic states, 2 runs (72 to 78 atoms): 26 to 40 s each on 16 vCPUs (AMD EPYC, Intel Xeon).", "rev-vdW-DF2 force constants of an adsorbate by finite differences in the DFT code (78 atoms): 559 s on 16 vCPUs (AMD EPYC)."]}